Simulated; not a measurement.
{"formula": "Fe5Cu", "space_group": "Cmmm", "property": "optical response and colour of a metal", "method": {"name": "r²SCAN", "program": "dft", "known_error": "In our tests on 21 metals, its reflectance near 633 nm missed the measured one by 4 percentage points in the median, but by 19 to 28 in copper, TiN and AuAl₂, and in an earlier test by 38 in VN."}, "notes": ["The spectrum is that of independent particles, without local fields or spin–orbit coupling. The free electrons' damping isn't calculated, but taken as 0.1 eV. The transitions between bands are smeared by 0.1 eV, and their lifetimes, which would smooth peaks and dips, are left out.", "A reflectance is a flat surface's at normal incidence, and the colour is that of its mirror reflection in daylight. They and ε are means over polarisations. The film is free-standing and has that mean ε, and the sunlight is AM1.5G. The sphere is far smaller than the wavelength, and a value for a range is a mean over photon energy. The dip is the lowest clear local minimum from 390 to 750 nm, and its place is only rough.", "These are the figures of the magnetic order that is given, and can change much with that order. The plasma energy and colour can be far off if the moments are false.", "The lowest plasmon is taken as the first energy at which ε₁ rises through zero with an ε₂ under 2, or under 5 if that zero is sharp. The strongest peak of energy loss can lie far higher. Over 8 eV ε₁ often grazes zero, so the plasmon can be many eV wide, and another zero could have counted. Its energy hasn't been tested against measurement.", "The remaining notes are on the crystal's structure and ground state.", "r²SCAN puts the magnetic metals Cr, Fe and Co too low in energy beside many of their compounds, so one that has been made can seem unstable, most of all where that element is among its competing phases.", "r²SCAN can give a metal moments that are too large, or that the real one lacks, and can choose the wrong order."], "values": {"unscreened_plasma_energy_of_free_electrons_eV": 6.02, "least_unscreened_plasma_energy_over_polarisations_eV": 5.88, "polarisation_of_plasmon_and_onset": "none, as they are those of the mean ε", "lowest_plasmon_eV": 15.41, "interband_onset_eV": null, "reflectance_percent": {"450 nm": 50, "550 nm": 54, "633 nm": 56, "650 nm": 57}, "permittivity_at_633_nm": {"ε1": -3.7, "ε2": 17}, "dip_in_reflectance": {"wavelength_nm": 410, "reflectance_percent": 49}, "interband_ε2": {"0.5 eV": 45, "0.75 eV": 26, "1 eV": 30, "1.25 eV": 22, "1.5 eV": 17, "2 eV": 17, "3 eV": 14, "5 eV": 6.0}, "plasmonic_quality_−ε1/ε2_at_633_nm": 0.21, "colour_CIELAB": {"L*": 78, "a*": 1, "b*": 4, "C*": 4}, "sunlight_absorbed_by_an_opaque_piece_percent": 36, "daylight_through_a_10_nm_film_percent": 27, "width_of_hyperbolic_range_eV": 0.0, "absorption_of_a_small_sphere_in_water_um2_per_um3": {"400 to 700 nm": 17, "700 to 1350 nm": 5.7}, "mean_interband_ε2_from_800_to_2500_nm": 26}, "structure": {"cell": {"a": 4.02, "b": 11.987, "c": 2.929}, "sites": [["Fe", "2a", 0, 0, 0], ["Fe", "4i", 0, 0.3311, 0], ["Fe", "4j", 0, 0.1649, 0.5], ["Cu", "2c", 0.5, 0, 0.5]], "relaxed_in": "r²SCAN", "starting_structure": "a calculated one from the Alexandria database"}, "ground_state": {"method": "r²SCAN", "program": "dft", "energy_above_hull_meV_per_atom": 77, "magnetic_order": "ferromagnetic"}, "notes_on_the_results": {"notes": ["The free electrons' plasma energy is 6.02 eV (6.0 along a, 5.9 along b and 6.1 along c). The mean ε₁ first rises through zero at 7.53 eV, but with an ε₂ of 3.4 that is too damped to count as a plasmon. With such a loss a zero counts only if its width is under a fifth of its energy, and this one's width is 2.91 eV. The lowest zero that is sharp, or has little loss, is the plasmon at 15.41 eV.", "The mean ε₂ of the transitions between bands is already over 1 at 0.3 eV, the lowest energy that is looked at, so no onset is given. A clear window, in which it stays under 1 just above the plasmon, is looked for only where the plasmon lies under 5 eV.", "At 633 nm, depending on the polarisation, it reflects 54% along a, 56% along b and 58% along c, a contrast of 4 points.", "The absorption of a small sphere of it in water has no strong, clear peak between 0.5 and 5 eV, but rises to 89 μm² per μm³ by 5 eV. The sphere's plasmon needs ε₁ near −3.5 and a small ε₂.", "From 3.13 eV to 3.34 eV, ε₁ is negative for one polarisation and positive for another, and that is the widest of several such stretches. But to count as hyperbolic it has to be larger in size than ε₂ in both, and no such range is 0.05 eV wide. Within that stretch it comes nearest at 3.24 eV, where ε is −2.3 + 17i along a, −1.1 + 15i along b and 0.41 + 14i along c."]}, "run_times": {"this_property": ["r²SCAN single point with independent-particle optics (6 atoms, 1,188 k-points, 594-point k-mesh for the optics, 108 bands, k·p interpolation between the k-points, spin-polarised): 4.3 min on 4 vCPUs (Intel Xeon)."]}}